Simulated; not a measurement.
{"formula": "C14H20CoCuN4O12", "space_group": "P-1", "property": "band gap and magnetic moments under pressure", "method": {"name": "r²SCAN+rVV10, from cells of slightly less and more volume with the shape and atoms relaxed, at 0 K", "program": "dft", "known_error": "In our tests of r²SCAN on nine mostly stiff crystals without moments, the gap's dE/d ln V was on average 1.0 eV from the measured one and its dE/dP 7 meV per GPa, though a soft crystal's error per GPa can be many times that, and those tests say nothing of a magnet's slopes."}, "notes": ["Its molecules, chains or layers are only weakly bound to one another, so the modulus, and any slope per GPa, is rough.", "The remaining notes are on the crystal's structure and ground state.", "r²SCAN binds monovalent Cu in oxides too weakly against divalent Cu and the metal, by about 0.1 eV for each Cu atom in our test against measurement. So it makes Cu₂O unstable against CuO and Cu, though the real one is stable.", "Without a U, the gap in r²SCAN+rVV10 of a compound with moments on an open d shell can be several times too narrow.", "r²SCAN+rVV10 can choose the wrong magnetic order, or give one to a crystal that really has none."], "caution": "The crystal's structure or ground state is in some doubt; see the notes after the results.", "structure": {"cell": {"a": 7.031, "b": 8.321, "c": 9.216, "alpha": 103.3, "beta": 105.87, "gamma": 108.16}, "sites": [["N", "2i", -0.0047, 0.7502, 0.9536], ["N", "2i", 0.3152, 0.1204, 0.0411], ["H", "2i", -0.0042, 0.707, 0.8408], ["H", "2i", 0.1288, 0.7518, 0.0337], ["H", "2i", 0.1791, 0.3498, 0.9132], ["H", "2i", 0.2464, 0.5119, 0.1027], ["H", "2i", 0.2711, 0.3684, 0.4364], ["H", "2i", 0.3257, 0.553, 0.4067], ["H", "2i", 0.3341, 0.0911, 0.9338], ["H", "2i", 0.4072, 0.0739, 0.1125], ["H", "2i", 0.4241, 0.3479, 0.243], ["H", "2i", 0.4653, 0.6086, 0.9005], ["Cu", "1a", 0, 0, 0], ["Co", "1g", 0, 0.5, 0.5], ["C", "2i", 0.1052, 0.8218, 0.438], ["C", "2i", 0.1513, 0.9859, 0.3965], ["C", "2i", 0.2055, 0.3698, 0.0396], ["C", "2i", 0.2562, 0.8647, 0.5983], ["C", "2i", 0.3433, 0.1262, 0.5328], ["C", "2i", 0.387, 0.3173, 0.1144], ["C", "2i", 0.4072, 0.053, 0.66], ["O", "2i", 0.0396, 0.3331, 0.6402], ["O", "2i", 0.0503, 0.0097, 0.2762], ["O", "2i", 0.2046, 0.4472, 0.3979], ["O", "2i", 0.2466, 0.7503, 0.6671], ["O", "2i", 0.43, 0.2841, 0.538], ["O", "2i", 0.4456, 0.8654, 0.2054]], "relaxed_in": "r²SCAN+rVV10", "starting_structure": "a measured one from the Crystallography Open Database"}, "values": {"gap_slope_with_pressure_meV_per_GPa": null, "gap_slope_with_log_volume_eV": null, "least_direct_gap_slope_with_log_volume_eV": 3.45, "log_moment_slope_with_log_volume": -0.02, "hydrostatic_bulk_modulus_GPa": 21.9}, "ground_state": {"method": "r²SCAN+rVV10", "program": "dft", "energy_above_hull_meV_per_atom": 202, "band_gap_eV": 1.21, "magnetic_order": "ferrimagnetic", "kind_of_order_is_decided_in_this_method": false}, "notes_on_the_results": {"notes": ["With 2% less and more volume (steps of 0.02 in ln V), and the shape and atoms relaxed, in the same magnetic order, the pressure changes by +0.47 and −0.41 GPa, which is a bulk modulus of 21.9 GPa. Each 1% of volume changes a by 0.52%, b by 0.37% and c by 0.20%, and the angles too.", "The r²SCAN+rVV10 gap changes by −52 meV when squeezed and by +35 meV when stretched. Those make no single slope, as the top of the valence bands moves to another k-point when squeezed. The squeezed side alone gives a dE/d ln V of 2.59 eV and the stretched side 1.73, and neither counts as a result.", "The least direct gap changes by −69 meV when squeezed and by +69 meV when stretched, so its dE/d ln V is 3.45 eV and its dE/dP is −157.5 meV per GPa.", "The integral of the spin density's size, which is 0.08 μB per atom, changes by +0.05% when squeezed and by −0.05% when stretched, so d ln m/d ln V is −0.02. The net moment doesn't change.", "The remaining notes are on the crystal's structure and ground state.", "The magnetic order is undecided, since the lowest states are too close to rank with confidence."]}, "run_times": {"this_property": ["r²SCAN+rVV10 relaxation in a fixed cell, 11 runs (52 atoms, 96 k-points, spin-polarised): from 64 s (1 step) to 4.2 min (8 steps) on 16 vCPUs (AMD EPYC), summing to 31 min.", "r²SCAN+rVV10 single point with band energies, 3 runs (52 atoms, 96 k-points, spin-polarised): from 81 s (bands at 56 k-points) to 93 s (bands at 79 k-points) on 16 vCPUs (AMD EPYC), summing to 4.3 min.", "Together these used 9.4 vCPU-hours."]}}